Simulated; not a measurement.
{"formula": "In2Te3", "space_group": "I4_1md", "property": "relaxed structure and formation energy", "method": {"name": "r²SCAN+rVV10", "program": "dft", "known_error": "On compounds with a large volume per atom in our tests, it missed measured formation enthalpies by 0.06 eV per atom and volumes by 1.7% on average. Its competing phases and elements may have used one too. Put on one zero, their energies agreed within 0.13 meV per atom in nine of ten, but about one magnetic run in fifty ended in another state."}, "notes": ["A learned potential took the relaxation's first steps, and DFT finished it. No distortion of lower symmetry was looked for, except any that an order of spins or orbitals brings, so the crystal may be unstable against one.", "The values with spin–orbit coupling rest on a further run, with no atom moved. All the others leave it out.", "The hull is built from a list of measured and predicted phases of these elements, in the same method. Most of those were relaxed by a learned potential and then loosely by DFT, which in a few left the potential's cell as it was.", "A label such as Te1 counts that element's sites, in the structure's order.", "The formation energy is relative to fcc In and trigonal Te.", "The gap in r²SCAN+rVV10 is typically 20 to 30% too narrow, by our tests.", "With spin–orbit coupling a gap in r²SCAN+rVV10 is usually too narrow, so it needn't be nearer the real one than the gap without."], "values": {"formation_energy_eV_per_atom": -0.38, "energy_above_hull_meV_per_atom": 39, "cohesive_energy_eV_per_atom": 2.94, "band_gap_eV": 1.49, "gap_is_direct": false, "least_direct_gap_eV": 1.66, "density_g_per_cm3": 5.03, "volume_Å3_per_atom": 40.46, "magnetic_order": "none", "formation_energy_with_spin_orbit_eV_per_atom": -0.377, "band_gap_with_spin_orbit_eV": 1.28, "least_direct_gap_with_spin_orbit_eV": 1.4, "dimensions_of_bonding": 3, "is_polar": true, "nearest_neighbours_Å": {"In–Te": 2.75}, "neighbours": {"In": "4 Te (1 at 2.75, 1 at 2.80 and 2 at 2.85 Å) [InTe₄, with angles of 96, 97, 117 and 128°]", "Te1": "2 In at 2.75 Å (103° apart)", "Te2": "3 In (1 at 2.80 and 2 at 2.85 Å)"}, "shortest_distances_of_other_pairs_Å": {"In–In": 3.78}, "lowest_mixture_of_other_formulas": [{"formula": "In7Te10", "space_group": "R32", "share_of_atoms": 0.907, "formation_energy_eV_per_atom": -0.424, "structure_is_from": "the Materials Project"}, {"formula": "In2Te5", "space_group": "I4/m", "share_of_atoms": 0.093, "formation_energy_eV_per_atom": -0.309, "structure_is_by_analogy": true}], "energy_above_that_mixture_meV_per_atom": 33}, "measured": ["Measured on In2Te3 (sphalerite, high-temperature, F-43m): band gap 1.0 eV (298 K, approximate).", "Measured on In2Te3 (sphalerite, F-43m): band gap 1.04 eV.", "Measured on In2Te3 (α, F-43m): band gap 1.2 eV (0 K).", "Measured on In2Te3 (F-43m): cohesive energy 2.72 eV per atom (heats of formation).", "Measured on In2Te3 (fcc, F-43m): density 5.78 g/cm³.", "Measured on In2Te3 (sphalerite, F-43m): density 5.8 g/cm³ (high-temperature form).", "Measured on In2Te3 (F-43m): formation enthalpy -191.6 kJ/mol, or -0.3972 eV/atom (298.15 K).", "Measured on In2Te3 (F-43m): formation enthalpy -47 kcal/mol (298 K).", "Measured on In2Te3 (F-43m): formation enthalpy -45.8 kcal/mol (298 K).", "Measured on In2Te3 (F-43m): smallest direct gap 1.14 eV (298 K).", "Measured on In2Te3 (F-43m): volume 35.18 Å³/atom (diffraction)."], "structure": {"cell": {"a": 8.071, "c": 12.424}, "sites": [["In", "8b", 0, 0.2342, 0], ["Te", "4a", 0, 0, 0.6119], ["Te", "8b", 0, 0.2385, 0.2251]], "relaxed_in": "r²SCAN+rVV10", "before_relaxation": {"source": "a calculated one from the Alexandria database", "space_group": "I4_1md", "cell": {"a": 8.216, "c": 12.899}, "sites": [["In", "8b", 0, 0.2337, 0], ["Te", "4a", 0, 0, 0.6182], ["Te", "8b", 0, 0.2406, 0.2201]]}}, "notes_on_the_results": {"notes": ["Through its 4 Te, In shares an edge with 1 In, and corners with 5 In (In–Te–In 97 to 103°).", "The crystal lies 39 meV per atom above another structure of this formula, one from our own calculations in space group Cc. That structure has a formation energy of −0.420 eV per atom and 36.0 Å³ per atom, and is listed with 10 atoms in its primitive cell. On its own mesh of k-points, that structure's gap is 1.0 eV in r²SCAN+rVV10 (a full calculation, which looks between those k-points, may find it up to 1 eV narrower, or closed).", "No moments survive from a start with parallel spins.", "The band gap is indirect, from Γ to the zone-boundary point k = (0.5, 0, 0.5). The least direct gap lies at Γ. Here k is in the reciprocal axes of the conventional cell."]}, "run_times": {"relaxation_and_ground_state": ["The learned potential PET-MAD, first guess at the structure, which DFT may not use (10 atoms): 21 s on 4 vCPUs (AMD EPYC).", "r²SCAN+rVV10 single point, 2 runs (10 atoms): 8 s (16 k-points) and 22 s (3×3×3 k-mesh, spin-polarised) on 4 vCPUs (AMD EPYC).", "r²SCAN+rVV10 relaxation (10 atoms, 3×3×3 k-mesh, 6 steps): 30 s on 4 vCPUs (AMD EPYC).", "r²SCAN+rVV10 relaxation (10 atoms, 5×5×5 k-mesh, 5 steps): 15 s on 16 vCPUs (AMD EPYC).", "r²SCAN+rVV10 single point with band energies (10 atoms, 3×3×3 k-mesh, bands at 37 k-points): 11 s on 16 vCPUs (AMD EPYC).", "r²SCAN+rVV10 single point with band energies (10 atoms, 3×3×3 k-mesh, bands at 8 k-points): 15 s on 4 vCPUs (AMD EPYC).", "r²SCAN+rVV10+SOC single point with band energies, 2 runs (10 atoms, 16 k-points): 15 s (bands at 8 k-points) and 16 s (with a search for the band edges over many further k-points) on 16 vCPUs (AMD EPYC).", "Together these used 22 vCPU-minutes."]}}